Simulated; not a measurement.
{"conductor": "RhAl (CsCl type)", "boundary": "Σ3 (22-1)/(001)[1-10] asymmetric tilt boundary", "disorientation_deg": 60.0, "series": ["The resistance of grain boundaries in RhAl (CsCl type): the misorientation of the (111) twin, on other planes through [1-10]", "The resistance of the Σ3 (22-1)/(001)[1-10] asymmetric tilt boundary in cubic conductors"], "method": "Landauer transmission at zero bias between two semi-infinite perfect crystals, from plane-wave PAW DFT in our DFT code, in r²SCAN, PBEsol and LAK (the meta-GGA of Lebeda, Aschebrock and Kümmel), all on one structure. The junction's potential comes from a slab of 204 atoms, with about 15 Å or more of each crystal, k-points that span 38 Å or more, a Gaussian smearing of 0.1 eV and no search for lower electronic states. The program then solved that slab again with Fermi–Dirac occupations at 300 K, on k-points that it chose for an error of 1% in the resistance (360 inequivalent ones in r²SCAN, where the table of runs counts the first run's). Each crystal's potential comes from a bulk run of its own. The plane waves fade out smoothly around 450 eV in r²SCAN, 360 eV in PBEsol and 570 eV in LAK. The conductance per area, G, is averaged over the electrons' energies at 300 K, with the atoms at rest, and is summed over 736 inequivalent k-points in r²SCAN, which the program refined. With G₁ and G₂ the perfect crystals' ballistic conductances, the specific resistance is 1/G − (1/G₁ + 1/G₂)/2, a formula that takes the arriving electrons' directions to be randomised. 1 fΩ m² is 10⁻¹⁵ Ω m².", "structure_found_by": "The clean boundary is flat, ordered and at 0 K. 1,790 trials on interatomic potentials, ranked by the learned potential PET-MAD, proposed its forms, at the crystal's own composition. r²SCAN relaxed the best in a periodic bicrystal, whose boundaries are about 14 Å apart, and this is the lowest that ended soundly, or the simplest that ties with it. It was then set between two perfect crystals at r²SCAN's lattice, which were held at the offset of that bicrystal's grains, and r²SCAN relaxed the 21 Å between them again, in a slab with about 7 Å or more of each.", "tests": "On 15 ordered grain boundaries in 11 conductors, 25 Å of each crystal in the slab changed the resistance by at most 0.5%. Relaxing a region about 10 Å thicker around each of those boundaries changed its resistance by at most 2%. As a second code, SIESTA with TBtrans repeated 200 of our smaller ordered boundaries in PBEsol, on the same structures and by the same formula. Of those, 95 had a guest, and 183 were drawn at random. It gave no result on 2 more. Our DFT code's whole resistance differed from SIESTA's by a median 1.3%, and by at most 20%.", "lab_check": "We found no usable measurement of the resistance of a boundary or fault in such a compound. On elemental metals' clean boundaries this method missed its lab check, as in earlier studies, since real polycrystals resisted up to several times as much.", "results": {"r²SCAN": {"specific_resistance_fOhm_m2": 3.84, "conductance_per_fOhm_m2": 0.1642, "perfect_crystal's_ballistic_conductance_per_fOhm_m2": {"lower grain": 0.42, "upper grain": 0.47}, "percent_of_channels_reflected": {"lower grain": 60.9, "upper grain": 65.1}, "percent_that_must_reflect_for_want_of_a_channel_at_the_same_wavevector_of_this_cell": {"lower grain": 4.0, "upper grain": 15.0}, "program's_estimate_of_the_k_sum's_error_in_the_conductance_percent": 0.7}, "PBEsol": {"specific_resistance_fOhm_m2": 3.68, "conductance_per_fOhm_m2": 0.1699, "perfect_crystal's_ballistic_conductance_per_fOhm_m2": {"lower grain": 0.43, "upper grain": 0.481}, "percent_of_channels_reflected": {"lower grain": 60.5, "upper grain": 64.7}, "percent_that_must_reflect_for_want_of_a_channel_at_the_same_wavevector_of_this_cell": {"lower grain": 4.0, "upper grain": 14.0}, "program's_estimate_of_the_k_sum's_error_in_the_conductance_percent": 0.7}, "LAK": {"specific_resistance_fOhm_m2": 4.1, "conductance_per_fOhm_m2": 0.1554, "perfect_crystal's_ballistic_conductance_per_fOhm_m2": {"lower grain": 0.405, "upper grain": 0.453}, "percent_of_channels_reflected": {"lower grain": 61.6, "upper grain": 65.7}, "percent_that_must_reflect_for_want_of_a_channel_at_the_same_wavevector_of_this_cell": {"lower grain": 5.0, "upper grain": 15.0}, "program's_estimate_of_the_k_sum's_error_in_the_conductance_percent": 0.7}}, "range_across_methods_as_percent_of_their_mean": 10.7, "resistivity_that_one_such_boundary_across_a_line_every_10_nm_would_add_uOhm_cm": {"r²SCAN": 38.4, "PBEsol": 36.8, "LAK": 41.0}, "copper_calculated_likewise": {"boundary": "Σ5 (210)[001] symmetric tilt boundary", "specific_resistance_fOhm_m2": {"r²SCAN": 0.142, "PBEsol": 0.14, "LAK": 0.146}, "this_boundary's_over_that": {"r²SCAN": 27, "PBEsol": 26, "LAK": 28}}, "the_boundary": {"about": "In r²SCAN, for the clean boundary in the periodic bicrystal. A bond joins unlike atoms within 3.22 Å. An atom is disturbed if its neighbours lie, as a root mean square, over a tenth of the shortest bond from their places in either grain.", "lattice_constants_A": [2.979, 2.979, 2.979], "energy_J_m2": 1.268, "excess_volume_A3_per_A2": 0.35, "repeat's_area_A2": 53.2, "the_boundary's_plane_is": "no mirror or glide plane", "disturbed_atoms_per_nm2": 43.2, "net_bonds_missing_per_nm2": 15.0, "shortest_distances_A": {"bicrystal": {"Al–Al": 2.73, "Al–Rh": 2.44, "Rh–Rh": 2.78}, "bulk": {"Al–Al": 2.98, "Al–Rh": 2.58, "Rh–Rh": 2.98}}}, "its_electrons": {"method": "r²SCAN", "percent_reflected_at_0.15_eV_below_the_Fermi_level_at_it_and_0.15_eV_above": [63, 63, 66], "least_and_most_Bader_charge_e": {"between_the_crystals": {"Al": [1.78, 2.16], "Rh": [-2.88, -1.42]}, "in_the_lower_crystal": {"Rh": -2.15, "Al": 2.15}}}, "structure": {"repeat_in_the_plane_A": [[8.4246, 0.0, 0.0], [-2.1061, 6.3184, 0.0]], "lower_crystal": {"fills_the_heights_below_A": 4.464, "vectors_A": [[4.2123, 0.0, 0.0], [2.1061, 6.3184, 0.0], [0.0, 2.8082, 0.9928]], "atoms_A": [["Rh", 0.0, 8.425, 6.201], ["Al", 0.0, 6.318, 7.69]]}, "atoms_between_A": [["Al", 6.318, 4.213, 4.704], ["Al", 2.107, 4.213, 4.705], ["Rh", 0.001, 5.614, 5.204], ["Rh", 4.212, 5.613, 5.206], ["Al", -0.001, 0.699, 5.698], ["Al", 4.214, 0.7, 5.703], ["Rh", 2.106, 2.106, 6.198], ["Rh", 6.319, 2.107, 6.193], ["Al", -0.001, 3.508, 6.694], ["Al", 4.213, 3.507, 6.694], ["Rh", 2.106, 4.913, 7.183], ["Rh", 6.318, 4.914, 7.18], ["Al", 2.108, -0.004, 7.677], ["Al", 6.317, 0.0, 7.695], ["Rh", -0.005, 1.402, 8.168], ["Rh", 4.22, 1.405, 8.174], ["Al", 6.316, 2.808, 8.698], ["Al", 2.108, 2.811, 8.7], ["Rh", 4.215, 4.209, 9.147], ["Rh", -0.005, 4.208, 9.151], ["Al", 6.316, 5.606, 9.678], ["Al", 2.11, 5.609, 9.686], ["Rh", 2.113, 0.685, 10.115], ["Rh", 6.318, 0.701, 10.16], ["Al", 0.0, 2.081, 10.655], ["Al", 4.211, 2.093, 10.704], ["Rh", 2.108, 3.504, 11.116], ["Rh", 6.306, 3.514, 11.144], ["Al", 4.202, 4.924, 11.634], ["Al", 0.014, 4.904, 11.646], ["Rh", 6.282, 6.28, 12.127], ["Rh", 4.259, 0.0, 12.151], ["Al", 2.101, 1.321, 12.609], ["Al", 6.293, 1.399, 12.756], ["Rh", 0.009, 2.778, 13.016], ["Rh", 4.182, 2.943, 13.104], ["Al", 6.417, 3.948, 13.881], ["Rh", 0.014, 5.492, 14.012], ["Al", 4.033, 5.243, 14.423], ["Al", 1.971, 3.34, 14.438], ["Al", 0.056, 0.857, 14.531], ["Al", 4.048, 0.93, 14.551], ["Rh", 6.232, 1.007, 15.902], ["Rh", -0.11, 3.131, 15.944], ["Rh", 4.127, 3.134, 15.972], ["Rh", 6.232, 5.231, 16.005], ["Rh", 1.992, 5.256, 16.031], ["Rh", 2.032, 1.035, 16.079], ["Al", 6.23, 3.125, 17.394], ["Al", 4.127, 5.268, 17.408], ["Al", 2.007, 3.141, 17.42], ["Al", -0.107, 5.227, 17.422], ["Al", -0.107, 1.061, 17.428], ["Al", 4.149, 1.057, 17.461], ["Rh", 4.127, 3.156, 18.953], ["Rh", -0.098, 3.151, 18.957], ["Rh", 6.231, 1.05, 18.967], ["Rh", 6.22, 5.26, 18.97], ["Rh", 2.022, 5.254, 18.972], ["Rh", 2.014, 1.048, 18.991], ["Al", 6.227, 3.155, 20.429], ["Al", 2.015, 3.149, 20.429], ["Al", -0.092, 5.26, 20.429], ["Al", 4.121, 5.259, 20.432], ["Al", 4.118, 1.045, 20.435], ["Al", -0.087, 1.042, 20.436], ["Rh", 4.122, 3.15, 21.931], ["Rh", -0.093, 3.152, 21.934], ["Rh", 6.226, 1.046, 21.944], ["Rh", 2.015, 1.045, 21.949], ["Rh", 2.016, 5.256, 21.94], ["Rh", 6.225, 5.257, 21.942], ["Al", 4.121, 1.045, 23.426], ["Al", 4.121, 5.257, 23.425], ["Al", 6.226, 3.152, 23.424], ["Al", -0.092, 1.045, 23.426], ["Al", -0.092, 5.257, 23.425], ["Al", 2.015, 3.151, 23.423], ["Rh", 4.121, 3.151, 24.911], ["Rh", 6.227, 1.046, 24.917], ["Rh", 6.227, 5.257, 24.915], ["Rh", -0.092, 3.151, 24.912], ["Rh", 2.014, 1.046, 24.916], ["Rh", 2.014, 5.257, 24.914]], "upper_crystal": {"fills_the_heights_above_A": 25.666, "vectors_A": [[-2.1061, -2.1061, 0.0], [2.1061, -2.1061, 0.0], [0.0, 0.0, 2.9785]], "atoms_A": [["Rh", 4.12, 3.151, 21.943], ["Al", 4.12, 1.045, 23.433]]}}, "run_times": ["r²SCAN relaxation between two leads, in our DFT code (142 atoms): 16 s on one H200.", "r²SCAN transmission in our DFT code (204 atoms): 4,052 s on one H200.", "PBEsol transmission in our DFT code (204 atoms): 1,134 s on one H200.", "LAK transmission in our DFT code (204 atoms): 5,697 s on one H200."]}